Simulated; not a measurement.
{"formula": "CaZnSi", "space_group": "P6_3/mmc", "property": "barrier to an atom's migration", "of": {"atom": "Ca", "mechanism": "interstitial", "path": "the easiest"}, "method": {"name": "r²SCAN in a supercell, on paths from nudged elastic bands in the learned potential PET-MAD", "program": "The DFT code, with UPET 0.3.1 and ASE 3.30 for the paths", "known_error": ""}, "notes": ["The barrier is the least energy, above the lowest form of one isolated interstitial, at which the hops that were found join into an endless path. The energy to make the interstitial, its binding to other defects, and zero-point motion are left out.", "The supercell has 54 atoms and repeats every 11.0 Å, with the crystal's lattice held. The interstitial is neutral, since the crystal is a metal.", "The potential's own figures and the hops' lengths come from structures that the learned potential PET-MAD relaxed and DFT didn't. The potential was trained on r²SCAN.", "The search follows a limited number of forms and hops, and can miss a lower path.", "Fixed settings of the search for hops, unless a run says otherwise: BFGS relaxes the defect's forms to 0.015 eV/Å or for 150 steps, whichever comes first. Each hop is first relaxed halfway along, in up to 5 of the roomiest ways past the atoms in between. Only hops that may bear on a barrier, and a few more, get a band, by one of those ways. Another way gets one only if its middle lies below that band's top, so a lower way can be missed. A band starts with 5 to 9 images between its ends, and has springs of 1 eV/Å² and the improved tangent. FIRE moves it to 0.3 eV/Å or for 25 steps, and then, with its top image climbing and looser limits for the others, to 0.04 eV/Å or for 80 steps. A band that passes a resting place is split there. A top image that hasn't settled is then moved on its own, by BFGS. A hop is given up if its ends relax to other places, if over 0.12 eV/Å is left on its top image, or if an atom jumps over 2.2 Å between images. In a larger cell BFGS relaxes each form and saddle to 0.01 eV/Å or for 110 steps, with a saddle kept from moving along its unstable mode, or along its band if none is found. It counts as lost there if its fastest atom's distance to one of its 4 nearest neighbours changes by over 0.3 Å. Any band still running 120 minutes into the search is stopped, and so is any relaxation at 180 minutes.", "Fixed settings of the denser bands in PET-MAD: up to 12 hops that still have no saddle, and may decide the easiest path or the barrier that was asked for, get such bands from two starts, and keep the lower. Those have 7 to 35 images between their ends, whatever number the run has set, and springs of 5 eV/Å². FIRE moves them whole for up to 250 steps, and only then do their top images climb, by BFGS. They are given up 220 minutes into the search, and in this potential the search's other two limits on time are 180 minutes longer than usual.", "Fixed settings of DFT's correction of a hop: it takes up to 10 quasi-Newton steps, which start from the potential's force constants and move no atom over 0.2 Å. They end once the next is predicted to change the energy by under 0.02 eV, or 0.06 after the last that is allowed, and that change is added. A saddle whose first forces reach 0.15 eV/Å (rms) is also tested by a step off it, if any step is left."], "caution": "Some of these results are doubtful; see the notes after them.", "values": {"barrier_eV": 0.78, "path_crosses_the_crystal": "in the ab plane", "hops_calculated_in_DFT": [{"between": "two like interstitial sites", "atoms_move_by_Å": [2.5, 2.5], "saddle_above_the_lowest_form_eV": 0.78}, {"between": "two like interstitial sites", "atoms_move_by_Å": [2.51, 2.5], "saddle_above_the_lowest_form_eV": 0.98}, {"between": "two like interstitial sites", "length_Å": 2.75, "direction": "along ⟨2 −2 1⟩", "saddle_above_the_lowest_form_eV": 1.0}], "neighbours_of_the_atom_that_moves_farthest": {"at_the_limiting_saddle": "1 Zn at 2.72 Å, 3 Si at 2.83 Å and 3 Ca at 2.86 to 3.26 Å", "nearest_other_atom_there": "Zn at 3.18 Å", "nearest_Zn_there_had_they_not_moved": "1.97 Å"}, "by_the_learned_potential_alone": {"barrier_without_size_correction_eV": 0.7, "energies_along_the_limiting_hop_without_size_correction_eV": [0.0, 0.17, 0.53, 0.7, 0.46, 0.12, 0.0], "limiting_hop_bows_by_Å": 0.0}}, "structure": {"cell": {"a": 4.195, "c": 8.285}, "sites": [["Ca", "2a", 0, 0, 0], ["Zn", "2c", "1/3", "2/3", 0.25], ["Si", "2d", "1/3", "2/3", 0.75]], "relaxed_in": "r²SCAN", "starting_structure": "a calculated one from the Materials Project"}, "ground_state": {"method": "r²SCAN", "program": "dft", "energy_above_hull_meV_per_atom": 0, "magnetic_order": "none"}, "notes_on_the_results": {"notes": ["As the potential relaxes it in this supercell, without DFT, the interstitial is at (0.33, 0.67, 0.08), with 1 Zn at 2.67 Å, 4 Si at 2.83 Å and 3 Ca at 2.94 Å (1 atom of Zn has moved 1.3 Å).", "The barrier isn't corrected for the strain between the defect and its periodic copies, which is often worth 0.1 eV. The potential's correction, from a cell of 324 atoms (18.1 Å), wasn't applied, since its energies shift there against each other by up to 0.21 eV, which is more than strain would explain, so the cell's size may matter more than usual. With the larger cell's energies, the potential's own barrier would go from 0.70 to 0.59 eV. No elastic band was run there, and its forms and saddles were only relaxed again, so one of them may have turned into another.", "On the potential's interstitial and saddle, r²SCAN found forces of 0.06 eV/Å (rms). Relaxing them in r²SCAN moved atoms by up to 0.09 Å. That took 1 step for the interstitial and 1 step for the saddle.", "Of 4 candidate hops, the potential has a finished band for each. With no correction for the cell's size, it has the limiting hop's top at 0.70 eV. The lowest hop that this calculation left to the potential is one of 2.81 Å along c, with its top at 2.77 eV by a path that bows 2.4 Å.", "Joining hops into one network in all three directions takes 2.25 eV with a size correction, by a calculation that rests partly on structures which only the potential relaxed. As the potential relaxes it, the path of the 2.25 eV hop bows 2.4 Å, so there may be other ways between its ends, which weren't followed.", "In the supercell the potential has 0.70 eV for the saddle that limits its own easiest path, and on the same structures, with no atom moved, a second potential, PET-OMat, has 0.85 eV.", "The remaining notes are on the crystal's structure and ground state.", "Learned potentials relaxed some other structures of this formula and put them higher, and DFT didn't calculate them, so one may still be lower."]}, "run_times": {"this_property": ["The learned potential PET-MAD, relaxations and nudged elastic bands for an interstitial's hops, then single points of the smaller cell in PET-OMat (55 atoms, at least 4 paths, minima and saddles relaxed again with 325 atoms): 3.8 min on 16 vCPUs (AMD EPYC).", "The learned potential PET-MAD, finite-difference Hessian to precondition DFT's steps, 4 runs (55 atoms): 57 to 62 s each on 4 vCPUs (AMD EPYC), summing to 4.0 min.", "r²SCAN single point, 8 runs (55 atoms, 4×4×4 k-mesh): 43 s to 2.3 min each on 16 vCPUs (AMD EPYC), summing to 9.6 min.", "Together these used 3.8 vCPU-hours."]}}